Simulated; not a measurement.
{"fragment": "SiH3Cl", "formula": "SiH3Cl", "face": "Rh(211)", "about": "Part of a network of reactions for the thermal atomic layer deposition of Rh on itself. The slab was cut from the crystal at rev-vdW-DF2's lattice (a = 3.811 Å), and is 8.4 Å thick, with its lowest 50% of atoms held. It has (111) terraces three atoms wide, between (100) steps. In rev-vdW-DF2's tests of this slab with Cl, CO and an adatom, a finer k-mesh than the energies' moved an energy of adsorption by up to 0.02 eV (1.3%), a wider cell (where the site was the same) by 0.006 eV (0.4%), and more held layers by 0.03 eV (1.7%), where the percentages are of those energies' mean size. The clean slab has no moment in rev-vdW-DF2, but r²SCAN+rVV10 has a magnetic state that is 2 meV an atom lower, which isn't used.", "method": "Plane-wave PAW DFT. rev-vdW-DF2 made the structures and vibrations, from starts that learned potentials proposed, and r²SCAN+rVV10, optB88-vdW and RPBE are single points on those structures. optB88-vdW is close kin to rev-vdW-DF2, so their agreement shows little, and RPBE has no dispersion, so it binds large fragments too weakly. A star marks what is adsorbed. Each fragment is alone in its cell on a clean face, where a film that grows is crowded and rough. Energies are electronic, with no zero-point energy unless they say so. The slab is Rh72, with its lowest 36 atoms held, in a cell of 1.07 nm² by 25 Å, with a dipole correction. Its k-mesh is 2×2 shifted for structures and 3×3 for energies, which are extrapolated from a Gaussian smearing of 0.2 eV. Each energy had a search for lower electronic states. rev-vdW-DF2's also tested for a magnet, and the other methods have spin only where it found one. Free molecules and solids were relaxed in rev-vdW-DF2 too, in cells and meshes of their own, and each method has one cutoff for them and the slab. Atoms count as bonded within 1.22 times the sum of their covalent radii plus 0.1 Å, and hollows of different stacking aren't told apart. Wavenumbers are with the slab held still, so by the reduced mass the stretch of a bond to one of its atoms is too low, by up to about half where that atom is much the lighter.", "search": "The learned potential PET-MAD relaxed 40 starts, which were made by bringing the free molecule down onto the face, so a form that lies behind a barrier isn't among them. Another learned potential relaxed 96 more starts. DFT relaxed 2 of the proposed structures.", "known_errors": ["Against 9 binding energies of H, O and small molecules on Ru, Rh and Ir, derived from measurements, the mean absolute error was 0.33 eV (29% of the mean size) in rev-vdW-DF2, 0.49 (43%) in r²SCAN+rVV10, 0.33 (29%) in optB88-vdW and 0.29 (25%) in RPBE. In rev-vdW-DF2, all of them were too strong. RPBE's error is mostly that of NH₃ and two alkanes, which it binds too weakly or not at all. In rev-vdW-DF2, 7 differences between them of over 0.2 eV (0.61 on average) were 25% off, and 100% had the right sign. So rev-vdW-DF2 missed our pass mark (0.2 eV and 25%, with differences under 50% off and 85% right in sign). Trends between faces are barely tested. No measured case had a halogen, a precursor or a large ligand, or was on Mo or a compound.", "A random 75 early fragments were searched again, about three times as hard and from another seed. In rev-vdW-DF2 that found a state over 0.1 eV lower (3% of a mean formation energy) in 6 of them, by at most 0.8 eV. The larger ones among them had had about 50 to 65 starts on PET-MAD, where later ones have 112."], "first_starts_that_became_something_else_on_PET-MAD": {"SiH* + Cl* + 2 H*": 16, "SiHCl* + 2 H*": 14, "SiCl* + 3 H*": 6, "SiH2Cl* + H*": 4}, "outcome": "No minimum was found in which it stays whole. In rev-vdW-DF2 the lowest of its starts relaxed to SiCl* + 3 H*.", "run_times": ["a search for a fragment's poses with the learned potential PET-MAD (77 atoms): 237 s on 16 vCPUs (Intel Xeon).", "relaxations with a learned potential, and not DFT (77 atoms): 27 s on one shared H100.", "rev-vdW-DF2 relaxation of a slab, 3 runs (72 to 77 atoms): 34 to 696 s each on 16 vCPUs (AMD EPYC, Intel Xeon).", "rev-vdW-DF2 single point on a slab, with a search for lower electronic states, 2 runs (72 atoms): 25 to 363 s each on 16 vCPUs (AMD EPYC).", "r²SCAN+rVV10 single point on a slab, with a search for lower electronic states (72 atoms): 122 s on 16 vCPUs (AMD EPYC).", "optB88-vdW single point on a slab, with a search for lower electronic states (72 atoms): 38 s on 16 vCPUs (AMD EPYC).", "RPBE single point on a slab, with a search for lower electronic states (72 atoms): 29 s on 16 vCPUs (AMD EPYC)."]}